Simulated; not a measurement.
{"formula": "AuCl", "space_group": "P4_2/ncm", "property": "spin–orbit splittings at the band edges", "method": {"name": "r²SCAN with spin–orbit coupling", "program": "dft", "known_error": "In our tests on 11 semiconductors with no atom heavier than tellurium, r²SCAN's split-off energies were typically 5% under the measured ones (in Carrier and Wei, arXiv:cond-mat/0403409), while its gaps are usually too narrow, and its spin splittings have had only one test against measurement (Sakano et al., arXiv:1205.3005)."}, "notes": ["The bands, and so the gap, were made self-consistent with spin–orbit coupling, with no atom moved.", "The crystal has an inversion, which with time reversal keeps every level twofold, so no band's spins are split.", "Coordinates of k are in the reciprocal axes of the conventional cell.", "The remaining notes are on the crystal's structure and ground state.", "In our tests on compounds of Rh, Ir, Pd, Pt or Au with oxygen or a halogen, the gap in r²SCAN+rVV10 was typically 30 to 50% narrower than HSE06's, which may itself be too wide."], "values": {"r²SCAN_gap_without_the_coupling_eV": 2.13, "r²SCAN_gap_with_the_coupling_eV": 2.06, "valence_top_at": "Γ", "conduction_bottom_at": "near k = (0, 0, 0.23)", "valence_spin_splitting_meV": 0, "valence_spin_splitting_coefficient_α_eV_Å": 0, "conduction_spin_splitting_meV": 0, "conduction_spin_splitting_coefficient_α_eV_Å": 0}, "structure": {"origin_choice": 2, "cell": {"a": 4.225, "c": 10.873}, "sites": [["Au", "4c", 0, 0, 0.5], ["Cl", "4e", 0.25, 0.25, 0.1649]], "relaxed_in": "r²SCAN+rVV10", "starting_structure": "a calculated one from the Alexandria database"}, "ground_state": {"method": "r²SCAN+rVV10", "program": "dft", "energy_above_hull_meV_per_atom": 18, "magnetic_order": "none"}, "notes_on_the_results": {"notes": ["Without the coupling, neither edge is a threefold level that lies clear of the other bands, so no split-off energy is given.", "The remaining notes are on the crystal's structure and ground state.", "Another structure of this formula, one from the Materials Project in space group I4_1/amd, lies 9 meV per atom below the crystal."]}, "run_times": {"this_property": ["r²SCAN single point, 2 runs (8 atoms): 7 s (64 k-points) and 15 s (196 k-points) on 4 vCPUs (Intel Xeon).", "r²SCAN single point with band energies, 3 runs (8 atoms, 64 k-points): from 10 s (bands at 5 k-points) to 13 s (bands at 14 k-points) on 4 vCPUs (Intel Xeon), summing to 34 s.", "r²SCAN+SOC single point with band energies (8 atoms, 64 k-points, with a search for the band edges over many further k-points): 13 s on 16 vCPUs (Intel Xeon).", "Together these used 7.2 vCPU-minutes."]}}